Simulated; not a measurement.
{"series": "On amorphous HfO₂ with 6.7 F per nm², a reagent hands one CH₃ to one Hf atom, and leaves with one of the surface's halogen atoms", "what_changes": "the reagent", "about": "These values are gathered from the members' own records, and the series may have further members that aren't given here. A pair of members is compared in the methods that have both. The methods disagree on it if two put it in opposite orders, each by more than any stated margin, and it's otherwise too close to tell if one is within that margin. Signs are counted likewise. A percentage is null where the mean size is within the margin. Agreement between methods doesn't show that they're right.", "quantities": [{"quantity": "the barrier from the lowest earlier minimum on the surface to the saddle, in eV", "methods_and_checks": ["A model of a step in thermal atomic layer etching. Materials and reagents are varied systematically, so this pair needn't be a known or workable etch. A star marks what is bound to the surface. Each gas is the one written molecule, though some would condense or form dimers, as those of Al and Ga do strongly. Plane-wave PAW DFT on slabs in the DFT code, with no zero-point terms. A learned potential proposed the structures, r²SCAN+rVV10 converged them, and any other method is a single point on those. This sort missed our check against the temperatures at which chlorosilanes begin to exchange Cl for F on fluoride powders, which tests only an order. Over 14 cases, the path's highest point over the free reagent in r²SCAN+rVV10 put 16 of 22 like pairs (73%) in the measured order, where the mark was 75% and chance gives 50%. No other reagent or sort of surface was tested. Si(CH₃)₄, which doesn't react, lay above SiCl₄ on 5 of the 5 fluorides that have both values, where the mark was 5 of 6. No single step's measured barrier was found. RPBE has no dispersion term, so can put a state that dispersion binds, as it does a large adsorbed molecule, far too high. The methods' agreement is therefore also counted without it. A search with twice the effort and another seed led DFT to a highest saddle or a product over 0.1 eV lower in 8 of 28 repeated cases (by up to 1.19 eV), and to another sort of outcome in 3. On bare oxides alone, it found a lower one in 4 of 7. "], "members": [{"member": "Al(CH₃)₃", "note": "F* + Al(CH₃)₃ → CH₃* + AlF(CH₃)₂. Al goes to a terminal F of the same Hf atom. The Al–F bond is already made at the path's start, and its forming may have a barrier. In r²SCAN+rVV10 this path's own products lie 0.9 eV above the saddle. No path was converged up to one of its minima, so a higher saddle may lie there. The whole face can rebuild to a lower form. Its starting surface lies 0.2 eV above its lowest form. Its own record lists a doubt. It counts from the gas bound at another site.", "r²SCAN+rVV10": 0.99, "HSE06-D3(BJ)": 1.26, "rev-vdW-DF2": 1.08, "RPBE": 1.0, "ωB97M-V": 1.05}, {"member": "AlCl(CH₃)₂", "note": "F* + AlCl(CH₃)₂ → CH₃* + AlFCl(CH₃). Al goes to a bridging F of the same Hf atom. In r²SCAN+rVV10 this path's own products lie 1.5 eV above the saddle. The whole face can rebuild to a lower form. Its starting surface lies 0.2 eV above its lowest form. Its own record lists a doubt. It counts from the gas bound at another site.", "r²SCAN+rVV10": 0.83, "HSE06-D3(BJ)": 1.02, "rev-vdW-DF2": 0.96, "RPBE": 1.12, "ωB97M-V": 0.86}, {"member": "B(CH₃)₃", "note": "F* + B(CH₃)₃ → CH₃* + BF(CH₃)₂. B goes to a terminal F of the same Hf atom. In r²SCAN+rVV10 this path's own products lie 0.4 eV above the saddle. The whole face can rebuild to a lower form. Its starting surface lies 0.2 eV above its lowest form. Its own record lists a doubt.", "r²SCAN+rVV10": 1.01, "HSE06-D3(BJ)": 1.07, "rev-vdW-DF2": 0.93, "RPBE": 0.54, "ωB97M-V": 0.97}, {"member": "Ga(CH₃)₃", "note": "F* + Ga(CH₃)₃ → CH₃* + GaF(CH₃)₂. Ga goes to a terminal F of the same Hf atom. The Ga–F bond is already made at the path's start, and its forming may have a barrier. In r²SCAN+rVV10 this path's own products lie 0.8 eV above the saddle. No path was converged up to one of its minima, so a higher saddle may lie there. The whole face can rebuild to a lower form. Its starting surface lies 0.2 eV above its lowest form. Its own record lists a doubt. It counts from the gas bound at another site. ", "r²SCAN+rVV10": 1.37, "HSE06-D3(BJ)": 1.54, "rev-vdW-DF2": 1.28, "RPBE": 0.81, "ωB97M-V": 1.35}, {"member": "In(CH₃)₃", "note": "F* + In(CH₃)₃ → CH₃* + InF(CH₃)₂. In goes to a bridging F that isn't bonded to that Hf atom. The In–F bond is already made at the path's start, and its forming may have a barrier. In r²SCAN+rVV10 this path's own products lie 1.6 eV above the saddle. No path was converged up to one of its minima, so a higher saddle may lie there. Once the gas had left, the ligand moved to another atom. The whole face can rebuild to a lower form. Its starting surface lies 0.2 eV above its lowest form. Its own record lists a doubt. It counts from the gas bound at another site. ", "r²SCAN+rVV10": 0.95, "HSE06-D3(BJ)": 1.07, "rev-vdW-DF2": 0.82, "RPBE": 0.42, "ωB97M-V": 0.99}, {"member": "Si(CH₃)₄", "note": "F* + Si(CH₃)₄ → CH₃* + SiF(CH₃)₃. Si goes to a terminal F of the same Hf atom. The whole face can rebuild to a lower form. Its starting surface lies 0.2 eV above its lowest form. Its own record lists a doubt.", "r²SCAN+rVV10": 1.95, "HSE06-D3(BJ)": 2.16, "rev-vdW-DF2": 1.96, "RPBE": 2.07, "ωB97M-V": 1.95}, {"member": "Zn(CH₃)₂", "note": "F* + Zn(CH₃)₂ → CH₃* + ZnF(CH₃). Zn goes to a terminal F of the same Hf atom. In r²SCAN+rVV10 this path's own products lie 1.2 eV above the saddle. No path was converged up to one of its minima, so a higher saddle may lie there. The whole face can rebuild to a lower form. Its starting surface lies 0.2 eV above its lowest form. Its own record lists a doubt. It counts from the gas bound at another site. Its saddle is very loose, or another motion's.", "r²SCAN+rVV10": 1.0, "HSE06-D3(BJ)": 0.97, "rev-vdW-DF2": 0.89, "RPBE": 0.32, "ωB97M-V": 0.97}], "agreement": {"margin": 0.03, "all methods but RPBE": {"on_each_member's_sign": {"agree": 7, "disagree": 0}, "on_each_pair's_order": {"agree": 13, "disagree": 3, "too_close_to_tell": 5}}, "all methods": {"on_each_member's_sign": {"agree": 7, "disagree": 0}, "on_each_pair's_order": {"agree": 10, "disagree": 7, "too_close_to_tell": 4}}, "HSE06-D3(BJ) against r²SCAN+rVV10": {"on_each_member's_sign": {"agree": 7, "disagree": 0}, "on_each_pair's_order": {"agree": 15, "disagree": 2, "too_close_to_tell": 4}, "mean_difference": 0.141, "mean_absolute_difference_as_percent_of_the_mean_size": 13.0, "mean_absolute_difference_in_changes_between_members_as_percent_of_their_mean_size": 30.1}, "rev-vdW-DF2 against r²SCAN+rVV10": {"on_each_member's_sign": {"agree": 7, "disagree": 0}, "on_each_pair's_order": {"agree": 15, "disagree": 2, "too_close_to_tell": 4}, "mean_difference": -0.0257, "mean_absolute_difference_as_percent_of_the_mean_size": 7.9, "mean_absolute_difference_in_changes_between_members_as_percent_of_their_mean_size": 30.3}, "ωB97M-V against r²SCAN+rVV10": {"on_each_member's_sign": {"agree": 7, "disagree": 0}, "on_each_pair's_order": {"agree": 16, "disagree": 0, "too_close_to_tell": 5}, "mean_difference": 0.00571, "mean_absolute_difference_as_percent_of_the_mean_size": 2.7, "mean_absolute_difference_in_changes_between_members_as_percent_of_their_mean_size": 11.6}, "RPBE against r²SCAN+rVV10": {"on_each_member's_sign": {"agree": 7, "disagree": 0}, "on_each_pair's_order": {"agree": 11, "disagree": 7, "too_close_to_tell": 3}, "mean_difference": -0.26, "mean_absolute_difference_as_percent_of_the_mean_size": 32.8, "mean_absolute_difference_in_changes_between_members_as_percent_of_their_mean_size": 114.0}}}, {"quantity": "the largest rise on the whole way from the reactants to the products, any desorption included, in eV", "methods_and_checks": ["A model of a step in thermal atomic layer etching. Materials and reagents are varied systematically, so this pair needn't be a known or workable etch. A star marks what is bound to the surface. Each gas is the one written molecule, though some would condense or form dimers, as those of Al and Ga do strongly. Plane-wave PAW DFT on slabs in the DFT code, with no zero-point terms. A learned potential proposed the structures, r²SCAN+rVV10 converged them, and any other method is a single point on those. This sort missed our check against the temperatures at which chlorosilanes begin to exchange Cl for F on fluoride powders, which tests only an order. Over 14 cases, the path's highest point over the free reagent in r²SCAN+rVV10 put 16 of 22 like pairs (73%) in the measured order, where the mark was 75% and chance gives 50%. No other reagent or sort of surface was tested. Si(CH₃)₄, which doesn't react, lay above SiCl₄ on 5 of the 5 fluorides that have both values, where the mark was 5 of 6. No single step's measured barrier was found. RPBE has no dispersion term, so can put a state that dispersion binds, as it does a large adsorbed molecule, far too high. The methods' agreement is therefore also counted without it. A search with twice the effort and another seed led DFT to a highest saddle or a product over 0.1 eV lower in 8 of 28 repeated cases (by up to 1.19 eV), and to another sort of outcome in 3. On bare oxides alone, it found a lower one in 4 of 7. "], "members": [{"member": "Al(CH₃)₃", "note": "F* + Al(CH₃)₃ → CH₃* + AlF(CH₃)₂. Al goes to a terminal F of the same Hf atom. The Al–F bond is already made at the path's start, and its forming may have a barrier. In r²SCAN+rVV10 this path's own products lie 0.9 eV above the saddle. No path was converged up to one of its minima, so a higher saddle may lie there. The whole face can rebuild to a lower form. Its starting surface lies 0.2 eV above its lowest form. In r²SCAN+rVV10 it is the leaving molecule's desorption (with any later settling of the surface), after the exchange, from the most strongly bound state that a separate search found, into which no path was calculated. Along the path alone it's 1.91 eV. Its own record lists a doubt.", "r²SCAN+rVV10": 2.39, "HSE06-D3(BJ)": 2.4, "rev-vdW-DF2": 2.02, "RPBE": 1.25, "ωB97M-V": 2.33}, {"member": "AlCl(CH₃)₂", "note": "F* + AlCl(CH₃)₂ → CH₃* + AlFCl(CH₃). Al goes to a bridging F of the same Hf atom. In r²SCAN+rVV10 this path's own products lie 1.5 eV above the saddle. The whole face can rebuild to a lower form. Its starting surface lies 0.2 eV above its lowest form. In r²SCAN+rVV10 it is the leaving molecule's desorption (with any later settling of the surface), after the exchange, from the most strongly bound state that a separate search found, into which no path was calculated. Along the path alone it's 2.31 eV. Its own record lists a doubt.", "r²SCAN+rVV10": 2.53, "HSE06-D3(BJ)": 2.57, "rev-vdW-DF2": 2.08, "RPBE": 1.12, "ωB97M-V": 2.5}, {"member": "B(CH₃)₃", "note": "F* + B(CH₃)₃ → CH₃* + BF(CH₃)₂. B goes to a terminal F of the same Hf atom. In r²SCAN+rVV10 this path's own products lie 0.4 eV above the saddle. The whole face can rebuild to a lower form. Its starting surface lies 0.2 eV above its lowest form. Its own record lists a doubt.", "r²SCAN+rVV10": 1.4, "HSE06-D3(BJ)": 1.34, "rev-vdW-DF2": 1.16, "RPBE": 1.14, "ωB97M-V": 1.35}, {"member": "Ga(CH₃)₃", "note": "F* + Ga(CH₃)₃ → CH₃* + GaF(CH₃)₂. Ga goes to a terminal F of the same Hf atom. The Ga–F bond is already made at the path's start, and its forming may have a barrier. In r²SCAN+rVV10 this path's own products lie 0.8 eV above the saddle. No path was converged up to one of its minima, so a higher saddle may lie there. The whole face can rebuild to a lower form. Its starting surface lies 0.2 eV above its lowest form. Its own record lists a doubt. It counts from the gas bound at another site.", "r²SCAN+rVV10": 2.21, "HSE06-D3(BJ)": 2.26, "rev-vdW-DF2": 1.84, "RPBE": 1.18, "ωB97M-V": 2.22}, {"member": "In(CH₃)₃", "note": "F* + In(CH₃)₃ → CH₃* + InF(CH₃)₂. In goes to a bridging F that isn't bonded to that Hf atom. The In–F bond is already made at the path's start, and its forming may have a barrier. In r²SCAN+rVV10 this path's own products lie 1.6 eV above the saddle. No path was converged up to one of its minima, so a higher saddle may lie there. Once the gas had left, the ligand moved to another atom. The whole face can rebuild to a lower form. Its rise runs up to a product that has a lower form."}, {"member": "Si(CH₃)₄", "note": "F* + Si(CH₃)₄ → CH₃* + SiF(CH₃)₃. Si goes to a terminal F of the same Hf atom. The whole face can rebuild to a lower form. Its starting surface lies 0.2 eV above its lowest form. Its own record lists a doubt.", "r²SCAN+rVV10": 1.95, "HSE06-D3(BJ)": 2.16, "rev-vdW-DF2": 1.96, "RPBE": 2.35, "ωB97M-V": 1.95}, {"member": "Zn(CH₃)₂", "note": "F* + Zn(CH₃)₂ → CH₃* + ZnF(CH₃). Zn goes to a terminal F of the same Hf atom. In r²SCAN+rVV10 this path's own products lie 1.2 eV above the saddle. No path was converged up to one of its minima, so a higher saddle may lie there. The whole face can rebuild to a lower form. Its starting surface lies 0.2 eV above its lowest form. Its own record lists a doubt. It counts from the gas bound at another site.", "r²SCAN+rVV10": 2.21, "HSE06-D3(BJ)": 2.17, "rev-vdW-DF2": 1.78, "RPBE": 1.21, "ωB97M-V": 2.12}], "agreement": {"margin": 0.03, "all methods but RPBE": {"on_each_member's_sign": {"agree": 6, "disagree": 0}, "on_each_pair's_order": {"agree": 12, "disagree": 2, "too_close_to_tell": 1}}, "all methods": {"on_each_member's_sign": {"agree": 6, "disagree": 0}, "on_each_pair's_order": {"agree": 6, "disagree": 7, "too_close_to_tell": 2}}, "HSE06-D3(BJ) against r²SCAN+rVV10": {"on_each_member's_sign": {"agree": 6, "disagree": 0}, "on_each_pair's_order": {"agree": 13, "disagree": 0, "too_close_to_tell": 2}, "mean_difference": 0.035, "mean_absolute_difference_as_percent_of_the_mean_size": 3.2, "mean_absolute_difference_in_changes_between_members_as_percent_of_their_mean_size": 23.7}, "rev-vdW-DF2 against r²SCAN+rVV10": {"on_each_member's_sign": {"agree": 6, "disagree": 0}, "on_each_pair's_order": {"agree": 12, "disagree": 2, "too_close_to_tell": 1}, "mean_difference": -0.308, "mean_absolute_difference_as_percent_of_the_mean_size": 14.7, "mean_absolute_difference_in_changes_between_members_as_percent_of_their_mean_size": 41.2}, "ωB97M-V against r²SCAN+rVV10": {"on_each_member's_sign": {"agree": 6, "disagree": 0}, "on_each_pair's_order": {"agree": 14, "disagree": 0, "too_close_to_tell": 1}, "mean_difference": -0.0367, "mean_absolute_difference_as_percent_of_the_mean_size": 1.9, "mean_absolute_difference_in_changes_between_members_as_percent_of_their_mean_size": 10.0}, "RPBE against r²SCAN+rVV10": {"on_each_member's_sign": {"agree": 6, "disagree": 0}, "on_each_pair's_order": {"agree": 6, "disagree": 7, "too_close_to_tell": 2}, "mean_difference": -0.74, "mean_absolute_difference_as_percent_of_the_mean_size": 41.3, "mean_absolute_difference_in_changes_between_members_as_percent_of_their_mean_size": 168.1}}}, {"quantity": "the saddle's energy from the gas, in eV", "methods_and_checks": ["A model of a step in thermal atomic layer etching. Materials and reagents are varied systematically, so this pair needn't be a known or workable etch. A star marks what is bound to the surface. Each gas is the one written molecule, though some would condense or form dimers, as those of Al and Ga do strongly. Plane-wave PAW DFT on slabs in the DFT code, with no zero-point terms. A learned potential proposed the structures, r²SCAN+rVV10 converged them, and any other method is a single point on those. This sort missed our check against the temperatures at which chlorosilanes begin to exchange Cl for F on fluoride powders, which tests only an order. Over 14 cases, the path's highest point over the free reagent in r²SCAN+rVV10 put 16 of 22 like pairs (73%) in the measured order, where the mark was 75% and chance gives 50%. No other reagent or sort of surface was tested. Si(CH₃)₄, which doesn't react, lay above SiCl₄ on 5 of the 5 fluorides that have both values, where the mark was 5 of 6. No single step's measured barrier was found. RPBE has no dispersion term, so can put a state that dispersion binds, as it does a large adsorbed molecule, far too high. The methods' agreement is therefore also counted without it. A search with twice the effort and another seed led DFT to a highest saddle or a product over 0.1 eV lower in 8 of 28 repeated cases (by up to 1.19 eV), and to another sort of outcome in 3. On bare oxides alone, it found a lower one in 4 of 7. "], "members": [{"member": "Al(CH₃)₃", "note": "F* + Al(CH₃)₃ → CH₃* + AlF(CH₃)₂. Al goes to a terminal F of the same Hf atom. The Al–F bond is already made at the path's start, and its forming may have a barrier. In r²SCAN+rVV10 this path's own products lie 0.9 eV above the saddle. No path was converged up to one of its minima, so a higher saddle may lie there. The whole face can rebuild to a lower form. Its starting surface lies 0.2 eV above its lowest form. Its own record lists a doubt.", "r²SCAN+rVV10": -0.74, "HSE06-D3(BJ)": -0.59, "rev-vdW-DF2": -0.3, "RPBE": 0.91, "ωB97M-V": -0.71}, {"member": "AlCl(CH₃)₂", "note": "F* + AlCl(CH₃)₂ → CH₃* + AlFCl(CH₃). Al goes to a bridging F of the same Hf atom. In r²SCAN+rVV10 this path's own products lie 1.5 eV above the saddle. The whole face can rebuild to a lower form. Its starting surface lies 0.2 eV above its lowest form. Its own record lists a doubt.", "r²SCAN+rVV10": -1.14, "HSE06-D3(BJ)": -1.03, "rev-vdW-DF2": -0.67, "RPBE": 0.47, "ωB97M-V": -1.06}, {"member": "B(CH₃)₃", "note": "F* + B(CH₃)₃ → CH₃* + BF(CH₃)₂. B goes to a terminal F of the same Hf atom. In r²SCAN+rVV10 this path's own products lie 0.4 eV above the saddle. The whole face can rebuild to a lower form. Its starting surface lies 0.2 eV above its lowest form. Its own record lists a doubt.", "r²SCAN+rVV10": 0.31, "HSE06-D3(BJ)": 0.38, "rev-vdW-DF2": 0.47, "RPBE": 1.14, "ωB97M-V": 0.29}, {"member": "Ga(CH₃)₃", "note": "F* + Ga(CH₃)₃ → CH₃* + GaF(CH₃)₂. Ga goes to a terminal F of the same Hf atom. The Ga–F bond is already made at the path's start, and its forming may have a barrier. In r²SCAN+rVV10 this path's own products lie 0.8 eV above the saddle. No path was converged up to one of its minima, so a higher saddle may lie there. The whole face can rebuild to a lower form. Its starting surface lies 0.2 eV above its lowest form. Its own record lists a doubt. ", "r²SCAN+rVV10": 0.1, "HSE06-D3(BJ)": 0.21, "rev-vdW-DF2": 0.34, "RPBE": 1.18, "ωB97M-V": 0.07}, {"member": "In(CH₃)₃", "note": "F* + In(CH₃)₃ → CH₃* + InF(CH₃)₂. In goes to a bridging F that isn't bonded to that Hf atom. The In–F bond is already made at the path's start, and its forming may have a barrier. In r²SCAN+rVV10 this path's own products lie 1.6 eV above the saddle. No path was converged up to one of its minima, so a higher saddle may lie there. Once the gas had left, the ligand moved to another atom. The whole face can rebuild to a lower form. Its starting surface lies 0.2 eV above its lowest form. Its own record lists a doubt. ", "r²SCAN+rVV10": -0.35, "HSE06-D3(BJ)": -0.31, "rev-vdW-DF2": -0.13, "RPBE": 0.78, "ωB97M-V": -0.32}, {"member": "Si(CH₃)₄", "note": "F* + Si(CH₃)₄ → CH₃* + SiF(CH₃)₃. Si goes to a terminal F of the same Hf atom. The whole face can rebuild to a lower form. Its starting surface lies 0.2 eV above its lowest form. Its own record lists a doubt.", "r²SCAN+rVV10": 1.28, "HSE06-D3(BJ)": 1.33, "rev-vdW-DF2": 1.44, "RPBE": 2.35, "ωB97M-V": 1.24}, {"member": "Zn(CH₃)₂", "note": "F* + Zn(CH₃)₂ → CH₃* + ZnF(CH₃). Zn goes to a terminal F of the same Hf atom. In r²SCAN+rVV10 this path's own products lie 1.2 eV above the saddle. No path was converged up to one of its minima, so a higher saddle may lie there. The whole face can rebuild to a lower form. Its starting surface lies 0.2 eV above its lowest form. Its own record lists a doubt. Its saddle is very loose, or another motion's.", "r²SCAN+rVV10": -0.04, "HSE06-D3(BJ)": -0.07, "rev-vdW-DF2": 0.25, "RPBE": 0.72, "ωB97M-V": 0.02}], "agreement": {"margin": 0.03, "all methods but RPBE": {"on_each_member's_sign": {"agree": 6, "disagree": 1}, "on_each_pair's_order": {"agree": 21, "disagree": 0}}, "all methods": {"on_each_member's_sign": {"agree": 3, "disagree": 4}, "on_each_pair's_order": {"agree": 17, "disagree": 4}}, "HSE06-D3(BJ) against r²SCAN+rVV10": {"on_each_member's_sign": {"agree": 7, "disagree": 0}, "on_each_pair's_order": {"agree": 21, "disagree": 0}, "mean_difference": 0.0714, "mean_absolute_difference_as_percent_of_the_mean_size": 14.1, "mean_absolute_difference_in_changes_between_members_as_percent_of_their_mean_size": 7.5}, "rev-vdW-DF2 against r²SCAN+rVV10": {"on_each_member's_sign": {"agree": 6, "disagree": 1}, "on_each_pair's_order": {"agree": 21, "disagree": 0}, "mean_difference": 0.283, "mean_absolute_difference_as_percent_of_the_mean_size": 50.0, "mean_absolute_difference_in_changes_between_members_as_percent_of_their_mean_size": 15.9}, "ωB97M-V against r²SCAN+rVV10": {"on_each_member's_sign": {"agree": 6, "disagree": 0, "too_close_to_tell": 1}, "on_each_pair's_order": {"agree": 21, "disagree": 0}, "mean_difference": 0.0157, "mean_absolute_difference_as_percent_of_the_mean_size": 7.3, "mean_absolute_difference_in_changes_between_members_as_percent_of_their_mean_size": 6.0}, "RPBE against r²SCAN+rVV10": {"on_each_member's_sign": {"agree": 3, "disagree": 4}, "on_each_pair's_order": {"agree": 17, "disagree": 4}, "mean_difference": 1.16, "mean_absolute_difference_as_percent_of_the_mean_size": 205.3, "mean_absolute_difference_in_changes_between_members_as_percent_of_their_mean_size": 43.7}}}, {"quantity": "the adsorption energy, in eV", "methods_and_checks": ["A model of a step in thermal atomic layer etching. Materials and reagents are varied systematically, so this pair needn't be a known or workable etch. A star marks what is bound to the surface. Each gas is the one written molecule, though some would condense or form dimers, as those of Al and Ga do strongly. Plane-wave PAW DFT on slabs in the DFT code, with no zero-point terms. A learned potential proposed the structures, r²SCAN+rVV10 converged them, and any other method is a single point on those. This sort missed our check against the temperatures at which chlorosilanes begin to exchange Cl for F on fluoride powders, which tests only an order. Over 14 cases, the path's highest point over the free reagent in r²SCAN+rVV10 put 16 of 22 like pairs (73%) in the measured order, where the mark was 75% and chance gives 50%. No other reagent or sort of surface was tested. Si(CH₃)₄, which doesn't react, lay above SiCl₄ on 5 of the 5 fluorides that have both values, where the mark was 5 of 6. No single step's measured barrier was found. RPBE has no dispersion term, so can put a state that dispersion binds, as it does a large adsorbed molecule, far too high. The methods' agreement is therefore also counted without it. A search with twice the effort and another seed led DFT to a highest saddle or a product over 0.1 eV lower in 8 of 28 repeated cases (by up to 1.19 eV), and to another sort of outcome in 3. On bare oxides alone, it found a lower one in 4 of 7. "], "members": [{"member": "Al(CH₃)₃", "note": "F* + Al(CH₃)₃ → CH₃* + AlF(CH₃)₂. The gas is bound as an adduct, by its Al to the surface's O. The whole face can rebuild to a lower form. Its starting surface lies 0.2 eV above its lowest form. Its own record lists a doubt.", "r²SCAN+rVV10": -1.74, "HSE06-D3(BJ)": -1.84, "rev-vdW-DF2": -1.38, "RPBE": -0.09, "ωB97M-V": -1.76}, {"member": "AlCl(CH₃)₂", "note": "F* + AlCl(CH₃)₂ → CH₃* + AlFCl(CH₃). The gas is bound as an adduct, by its Al to the surface's F. The whole face can rebuild to a lower form. Its starting surface lies 0.2 eV above its lowest form. Its own record lists a doubt.", "r²SCAN+rVV10": -1.98, "HSE06-D3(BJ)": -2.06, "rev-vdW-DF2": -1.63, "RPBE": -0.65, "ωB97M-V": -1.91}, {"member": "B(CH₃)₃", "note": "F* + B(CH₃)₃ → CH₃* + BF(CH₃)₂. The gas is bound as an adduct, by its B to the surface's F. The whole face can rebuild to a lower form. Its starting surface lies 0.2 eV above its lowest form. Its own record lists a doubt.", "r²SCAN+rVV10": -0.7, "HSE06-D3(BJ)": -0.69, "rev-vdW-DF2": -0.46, "RPBE": 0.6, "ωB97M-V": -0.68}, {"member": "Ga(CH₃)₃", "note": "F* + Ga(CH₃)₃ → CH₃* + GaF(CH₃)₂. The gas is bound as an adduct, by its Ga to the surface's O. The whole face can rebuild to a lower form. Its starting surface lies 0.2 eV above its lowest form. Its own record lists a doubt.", "r²SCAN+rVV10": -1.27, "HSE06-D3(BJ)": -1.34, "rev-vdW-DF2": -0.93, "RPBE": 0.37, "ωB97M-V": -1.28}, {"member": "In(CH₃)₃", "note": "F* + In(CH₃)₃ → CH₃* + InF(CH₃)₂. The gas is bound as an adduct, by its In to the surface's O. Once the gas had left, the ligand moved to another atom. The whole face can rebuild to a lower form. Its starting surface lies 0.2 eV above its lowest form. Its own record lists a doubt.", "r²SCAN+rVV10": -1.3, "HSE06-D3(BJ)": -1.38, "rev-vdW-DF2": -0.95, "RPBE": 0.36, "ωB97M-V": -1.31}, {"member": "Si(CH₃)₄", "note": "F* + Si(CH₃)₄ → CH₃* + SiF(CH₃)₃. The whole face can rebuild to a lower form. Its starting surface lies 0.2 eV above its lowest form. Its own record lists a doubt.", "r²SCAN+rVV10": -0.67, "HSE06-D3(BJ)": -0.83, "rev-vdW-DF2": -0.52, "RPBE": 0.28, "ωB97M-V": -0.71}, {"member": "Zn(CH₃)₂", "note": "F* + Zn(CH₃)₂ → CH₃* + ZnF(CH₃). The whole face can rebuild to a lower form. Its starting surface lies 0.2 eV above its lowest form. Its own record lists a doubt.", "r²SCAN+rVV10": -1.04, "HSE06-D3(BJ)": -1.04, "rev-vdW-DF2": -0.64, "RPBE": 0.4, "ωB97M-V": -0.96}], "agreement": {"margin": 0.03, "all methods but RPBE": {"on_each_member's_sign": {"agree": 7, "disagree": 0}, "on_each_pair's_order": {"agree": 19, "disagree": 0, "too_close_to_tell": 2}}, "all methods": {"on_each_member's_sign": {"agree": 2, "disagree": 5}, "on_each_pair's_order": {"agree": 15, "disagree": 3, "too_close_to_tell": 3}}, "HSE06-D3(BJ) against r²SCAN+rVV10": {"on_each_member's_sign": {"agree": 7, "disagree": 0}, "on_each_pair's_order": {"agree": 19, "disagree": 0, "too_close_to_tell": 2}, "mean_difference": -0.0686, "mean_absolute_difference_as_percent_of_the_mean_size": 5.7, "mean_absolute_difference_in_changes_between_members_as_percent_of_their_mean_size": 11.5}, "rev-vdW-DF2 against r²SCAN+rVV10": {"on_each_member's_sign": {"agree": 7, "disagree": 0}, "on_each_pair's_order": {"agree": 19, "disagree": 0, "too_close_to_tell": 2}, "mean_difference": 0.313, "mean_absolute_difference_as_percent_of_the_mean_size": 25.2, "mean_absolute_difference_in_changes_between_members_as_percent_of_their_mean_size": 15.9}, "ωB97M-V against r²SCAN+rVV10": {"on_each_member's_sign": {"agree": 7, "disagree": 0}, "on_each_pair's_order": {"agree": 19, "disagree": 0, "too_close_to_tell": 2}, "mean_difference": 0.0129, "mean_absolute_difference_as_percent_of_the_mean_size": 2.9, "mean_absolute_difference_in_changes_between_members_as_percent_of_their_mean_size": 9.1}, "RPBE against r²SCAN+rVV10": {"on_each_member's_sign": {"agree": 2, "disagree": 5}, "on_each_pair's_order": {"agree": 15, "disagree": 3, "too_close_to_tell": 3}, "mean_difference": 1.42, "mean_absolute_difference_as_percent_of_the_mean_size": 114.6, "mean_absolute_difference_in_changes_between_members_as_percent_of_their_mean_size": 50.1}}}, {"quantity": "the reaction energy, in eV", "methods_and_checks": ["A model of a step in thermal atomic layer etching. Materials and reagents are varied systematically, so this pair needn't be a known or workable etch. A star marks what is bound to the surface. Each gas is the one written molecule, though some would condense or form dimers, as those of Al and Ga do strongly. Plane-wave PAW DFT on slabs in the DFT code, with no zero-point terms. A learned potential proposed the structures, r²SCAN+rVV10 converged them, and any other method is a single point on those. This sort missed our check against the temperatures at which chlorosilanes begin to exchange Cl for F on fluoride powders, which tests only an order. Over 14 cases, the path's highest point over the free reagent in r²SCAN+rVV10 put 16 of 22 like pairs (73%) in the measured order, where the mark was 75% and chance gives 50%. No other reagent or sort of surface was tested. Si(CH₃)₄, which doesn't react, lay above SiCl₄ on 5 of the 5 fluorides that have both values, where the mark was 5 of 6. No single step's measured barrier was found. RPBE has no dispersion term, so can put a state that dispersion binds, as it does a large adsorbed molecule, far too high. The methods' agreement is therefore also counted without it. A search with twice the effort and another seed led DFT to a highest saddle or a product over 0.1 eV lower in 8 of 28 repeated cases (by up to 1.19 eV), and to another sort of outcome in 3. On bare oxides alone, it found a lower one in 4 of 7. "], "members": [{"member": "Al(CH₃)₃", "note": "F* + Al(CH₃)₃ → CH₃* + AlF(CH₃)₂. The whole face can rebuild to a lower form. The surfaces before and after are each in the lowest form that was found with the ligand on that atom, and not the path's own. Any moves count from a rebuilt surface, 0.21 eV below the prepared one in r²SCAN+rVV10, in which the Hf atom has 5 F and 1 O as neighbours. An O and an F beside that atom have traded sites. Its own record lists a doubt.", "r²SCAN+rVV10": 0.22, "rev-vdW-DF2": 0.22, "RPBE": 0.3, "HSE06-D3(BJ)": 0.2, "ωB97M-V": 0.18}, {"member": "AlCl(CH₃)₂", "note": "F* + AlCl(CH₃)₂ → CH₃* + AlFCl(CH₃). The whole face can rebuild to a lower form. The surfaces before and after are each in the lowest form that was found with the ligand on that atom, and not the path's own. Any moves count from a rebuilt surface, 0.21 eV below the prepared one in r²SCAN+rVV10, in which the Hf atom has 5 F and 1 O as neighbours. An O and an F beside that atom have traded sites. Its own record lists a doubt.", "r²SCAN+rVV10": 0.37, "rev-vdW-DF2": 0.39, "RPBE": 0.47, "HSE06-D3(BJ)": 0.37, "ωB97M-V": 0.35}, {"member": "B(CH₃)₃", "note": "F* + B(CH₃)₃ → CH₃* + BF(CH₃)₂. The whole face can rebuild to a lower form. The surfaces before and after are each in the lowest form that was found with the ligand on that atom, and not the path's own. Any moves count from a rebuilt surface, 0.21 eV below the prepared one in r²SCAN+rVV10, in which the Hf atom has 5 F and 1 O as neighbours. An O and an F beside that atom have traded sites. Its own record lists a doubt.", "r²SCAN+rVV10": 0.74, "rev-vdW-DF2": 0.75, "RPBE": 0.79, "HSE06-D3(BJ)": 0.69, "ωB97M-V": 0.69}, {"member": "Ga(CH₃)₃", "note": "F* + Ga(CH₃)₃ → CH₃* + GaF(CH₃)₂. The whole face can rebuild to a lower form. The surfaces before and after are each in the lowest form that was found with the ligand on that atom, and not the path's own. Any moves count from a rebuilt surface, 0.21 eV below the prepared one in r²SCAN+rVV10, in which the Hf atom has 5 F and 1 O as neighbours. An O and an F beside that atom have traded sites. Its own record lists a doubt.", "r²SCAN+rVV10": 0.98, "rev-vdW-DF2": 0.96, "RPBE": 1.01, "HSE06-D3(BJ)": 0.96, "ωB97M-V": 0.97}, {"member": "In(CH₃)₃", "note": "F* + In(CH₃)₃ → CH₃* + InF(CH₃)₂. The whole face can rebuild to a lower form. The surfaces before and after are each in the lowest form that was found with the ligand on that atom, and not the path's own. Any moves count from a rebuilt surface, 0.21 eV below the prepared one in r²SCAN+rVV10, in which the Hf atom has 5 F and 1 O as neighbours. An O and an F beside that atom have traded sites. Its own record lists a doubt.", "r²SCAN+rVV10": 1.01, "rev-vdW-DF2": 0.99, "RPBE": 1.03, "HSE06-D3(BJ)": 1.03, "ωB97M-V": 1.05}, {"member": "Si(CH₃)₄", "note": "F* + Si(CH₃)₄ → CH₃* + SiF(CH₃)₃. The whole face can rebuild to a lower form. The surfaces before and after are each in the lowest form that was found with the ligand on that atom, and not the path's own. Any moves count from a rebuilt surface, 0.21 eV below the prepared one in r²SCAN+rVV10, in which the Hf atom has 5 F and 1 O as neighbours. An O and an F beside that atom have traded sites. Its own record lists a doubt.", "r²SCAN+rVV10": 0.69, "rev-vdW-DF2": 0.73, "RPBE": 0.79, "HSE06-D3(BJ)": 0.69, "ωB97M-V": 0.66}, {"member": "Zn(CH₃)₂", "note": "F* + Zn(CH₃)₂ → CH₃* + ZnF(CH₃). The whole face can rebuild to a lower form. The surfaces before and after are each in the lowest form that was found with the ligand on that atom, and not the path's own. Any moves count from a rebuilt surface, 0.21 eV below the prepared one in r²SCAN+rVV10, in which the Hf atom has 5 F and 1 O as neighbours. An O and an F beside that atom have traded sites. Its own record lists a doubt.", "r²SCAN+rVV10": 1.21, "rev-vdW-DF2": 1.19, "RPBE": 1.24, "HSE06-D3(BJ)": 1.17, "ωB97M-V": 1.19}], "agreement": {"margin": 0.03, "all methods but RPBE": {"on_each_member's_sign": {"agree": 7, "disagree": 0}, "on_each_pair's_order": {"agree": 19, "disagree": 0, "too_close_to_tell": 2}}, "all methods": {"on_each_member's_sign": {"agree": 7, "disagree": 0}, "on_each_pair's_order": {"agree": 19, "disagree": 0, "too_close_to_tell": 2}}, "rev-vdW-DF2 against r²SCAN+rVV10": {"on_each_member's_sign": {"agree": 7, "disagree": 0}, "on_each_pair's_order": {"agree": 19, "disagree": 0, "too_close_to_tell": 2}, "mean_difference": 0.00143, "mean_absolute_difference_as_percent_of_the_mean_size": 2.5, "mean_absolute_difference_in_changes_between_members_as_percent_of_their_mean_size": 6.4}, "HSE06-D3(BJ) against r²SCAN+rVV10": {"on_each_member's_sign": {"agree": 7, "disagree": 0}, "on_each_pair's_order": {"agree": 19, "disagree": 0, "too_close_to_tell": 2}, "mean_difference": -0.0157, "mean_absolute_difference_as_percent_of_the_mean_size": 2.9, "mean_absolute_difference_in_changes_between_members_as_percent_of_their_mean_size": 6.8}, "ωB97M-V against r²SCAN+rVV10": {"on_each_member's_sign": {"agree": 7, "disagree": 0}, "on_each_pair's_order": {"agree": 19, "disagree": 0, "too_close_to_tell": 2}, "mean_difference": -0.0186, "mean_absolute_difference_as_percent_of_the_mean_size": 4.0, "mean_absolute_difference_in_changes_between_members_as_percent_of_their_mean_size": 7.5}, "RPBE against r²SCAN+rVV10": {"on_each_member's_sign": {"agree": 7, "disagree": 0}, "on_each_pair's_order": {"agree": 19, "disagree": 0, "too_close_to_tell": 2}, "mean_difference": 0.0586, "mean_absolute_difference_as_percent_of_the_mean_size": 7.9, "mean_absolute_difference_in_changes_between_members_as_percent_of_their_mean_size": 9.5}}}]}